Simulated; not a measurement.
{"material": "amorphous SiO₂/largely crystalline HfO₂ with an oxide layer of 75% Gd and 25% Li", "family": "dipole layers between amorphous silica and largely crystalline hafnia", "design": {"dopant": "Gd", "codopant": "Li", "share": 25}, "added_cations_1e14_per_cm2": {"Gd": 5.44, "Li": 1.81}, "method": "Learned potentials made this structure. NEP89 quenched the two films, and PET-MAD relaxed them, and then, with every mass set to 25 u, melted the middle of the stack at 5000 K, held it at 3200 K for 4.5 ps, cooled it to 1400 K in 9 ps and then to 100 K, and relaxed it. r²SCAN in VASP at 420 eV (PAW, Γ point, dipole correction) then relaxed it for up to 12 steps, towards 0.12 eV/Å. Atoms tagged 0 stayed where the potentials put them, and those tagged 2 moved as one body. A threshold shift is the vacuum step of a blank, which is the same stack with a layer of HfO₂, less this stack's. The learned potential is poor for open 4f shells, so it melted Y in place of Gd, and only the DFT relaxation tells the two apart. There Gd is trivalent, with its 4f electrons held in the core, so their levels are left out of the gap. Our DFT code has no PAW file of Eu, Gd or Yb with 4f in the core, so VASP calculated these cells. The undoped ones are our DFT code's.", "check_against_measurements": "This method missed its check: for six elements, differences between mean shifts were 0.32 V off, where 0.25 was allowed and predicting no change gives 0.44. That supports a large change's direction, and not its size. The other quantities are unchecked. Measured with Gd alone, in other stacks: about −0.35 V from a cap of unknown dose, though +0.11 V without the gate's silicon overlayer (Caraveo-Frescas et al., Applied Physics Letters, 2012). No measured shift was compared for Li.", "limits": "There is no silicon channel, gate metal or fixed charge, and the layer was put at the interface by hand. The potentials have no explicit long-range electrostatics. PET-MAD's energies favour large dipoles more than r²SCAN's do, so it probably exaggerates differences between layers. The slab's free faces can set its gap. The melt's height is fixed by an assumed volume for each oxide, which the added thickness mostly repeats.", "note": "This is one small glass. Its step scatters from glass to glass by 0.6 to 1.2 V, depending on the layer, so only the mean of many is a prediction. A state's shares are of its weight inside VASP's PAW spheres, and another division would give other shares.", "zero_of_the_shifts": "The blank only adds HfO₂ to HfO₂, which should shift nothing, yet its vacuum step lies 0.26 ± 0.05 V from that of the stack with no layer, for an unknown cause. So the zero of these shifts is unsure by about that much, and those from the blank were mostly more negative than the measured ones.", "threshold_shift_of_all_cells_V": {"mean": -0.629, "standard_error": 0.085, "cells": 126, "mean_from_the_stack_with_no_layer": -0.366}, "r2SCAN": {"vacuum_step_hafnia_less_silica_eV": -1.646, "slab_gap_eV": 3.969, "highest_filled_state_shares": {"O": 0.89, "Si": 0.01, "Hf": 0.01, "Gd": 0.09, "Li": 0.0}, "lowest_empty_state_shares": {"O": 0.14, "Si": 0.0, "Hf": 0.86, "Gd": 0.0, "Li": 0.0}, "threshold_shift_V": 0.63, "largest_force_left_eV_per_angstrom": 0.28, "dopants": {"Gd": {"effective_coordination_number": 5.38, "oxygen_bond_angstrom": 2.266, "share_of_its_oxygens_on_Si": 0.41, "share_of_its_oxygens_on_Hf": 0.67}, "Li": {"effective_coordination_number": 3.57, "oxygen_bond_angstrom": 2.045, "share_of_its_oxygens_on_Si": 0.62, "share_of_its_oxygens_on_Hf": 0.5}}, "Si_O_Si_bridges": 43, "oxygens_on_one_Si": 10, "O_O_bonds": 0}, "structure_from_the_learned_potentials": {"cell_angstrom": [10.5, 10.5, 29.0], "elements": "O Si O O O Si Si Si Si O O Si O O O O Si O O O O O O Si O Si O O O O O Si O O O O Si O O Si O O Si O Si Si O O O Si Si Si Si O Si Si O Si O O O Si Si O O O O O O O O O O Hf O O O Hf Hf Hf O O O Hf O O O O Hf Hf Hf Hf O Hf Hf O O O O O Hf Hf O O O Hf Hf Hf O O O O O O O Hf O O O O O O O Hf O O Hf Hf Hf O O Hf O O O O Hf O O O O O O Hf Gd Li O O Gd O O O O O O Gd Gd O O Li Gd Gd", "tags": "100111011111110000011000110101110111101010111000010100011101000001110001222211122121211111112122112221212221222211121112211212122111221122112212111111111111111111", "positions_angstrom": [[5.097, 2.268, 12.52], [4.524, 10.298, 5.924], [1.972, 4.996, 6.47], [3.214, 10.355, 9.945], [1.647, 3.96, 10.547], [5.452, 0.835, 13.109], [3.104, 3.962, 7.04], [7.935, 9.877, 12.888], [5.754, 9.09, 11.132], [1.155, 8.769, 9.775], [9.4, 8.11, 16.308], [2.038, 9.609, 10.789], [4.343, 4.097, 10.916], [6.879, 3.39, 10.777], [4.598, 0.019, 7.562], [3.506, 0.895, 5.261], [0.924, 6.164, 6.935], [7.426, 4.479, 6.317], [9.435, 8.549, 8.634], [0.918, 3.461, 13.089], [5.007, 10.188, 12.065], [1.912, 10.171, 6.866], [0.801, 6.593, 8.504], [9.848, 1.529, 6.268], [7.078, 0.735, 13.322], [0.204, 7.095, 16.32], [3.828, 8.836, 5.7], [9.727, 4.74, 11.541], [4.62, 3.964, 6.373], [4.875, 0.571, 14.588], [2.982, 6.233, 10.737], [0.043, 7.693, 9.423], [3.237, 8.404, 8.219], [10.085, 2.284, 11.122], [0.049, 6.043, 15.162], [3.848, 6.704, 13.396], [5.613, 3.642, 11.807], [7.57, 10.186, 7.517], [7.673, 8.916, 14.154], [2.565, 8.672, 6.744], [1.072, 0.248, 11.352], [9.697, 3.078, 6.675], [8.828, 6.083, 11.437], [5.129, 7.639, 11.488], [3.546, 7.208, 11.925], [2.15, 1.126, 6.144], [9.974, 0.565, 7.581], [9.91, 5.659, 6.551], [6.497, 2.114, 6.904], [3.048, 4.699, 10.144], [7.138, 0.727, 6.334], [10.016, 0.687, 11.177], [8.919, 4.444, 7.023], [8.658, 4.427, 8.642], [4.135, 9.626, 8.847], [7.309, 4.452, 9.589], [5.542, 9.274, 9.558], [0.405, 3.625, 11.586], [6.092, 4.233, 8.519], [2.66, 8.587, 11.88], [2.488, 2.455, 7.04], [8.942, 10.105, 8.4], [6.124, 3.7, 6.976], [1.508, 7.546, 6.261], [8.492, 1.073, 5.489], [7.546, 5.836, 10.41], [7.305, 9.158, 11.558], [9.858, 7.146, 10.757], [3.309, 4.565, 8.505], [6.03, 0.002, 5.388], [0.724, 1.404, 5.411], [6.064, 4.588, 13.043], [3.613, 2.694, 21.921], [5.363, 3.811, 22.202], [0.116, 5.221, 21.721], [5.356, 5.182, 23.671], [3.392, 4.042, 18.128], [7.072, 0.234, 19.521], [7.321, 5.172, 19.549], [7.116, 1.228, 23.312], [7.114, 10.471, 21.73], [8.885, 0.644, 16.118], [1.862, 10.432, 23.684], [3.446, 1.65, 15.754], [7.11, 7.945, 21.913], [5.39, 9.269, 19.933], [1.911, 9.302, 20.109], [6.926, 1.325, 17.668], [1.975, 8.007, 18.515], [3.618, 0.209, 19.58], [0.048, 5.208, 19.56], [1.772, 2.768, 18.235], [3.601, 5.222, 21.721], [8.835, 2.246, 17.445], [8.866, 3.81, 22.205], [8.86, 5.185, 23.672], [1.868, 1.332, 19.749], [0.031, 3.825, 18.004], [8.868, 10.432, 23.682], [5.363, 10.433, 23.685], [5.36, 9.063, 22.212], [3.441, 5.288, 19.631], [3.61, 10.47, 21.728], [3.856, 6.843, 18.43], [0.115, 2.695, 21.923], [3.606, 6.473, 23.306], [1.864, 3.812, 22.209], [0.096, 0.228, 19.621], [0.115, 10.472, 21.724], [0.109, 7.946, 21.916], [5.367, 2.375, 23.732], [1.856, 7.625, 23.736], [8.96, 6.518, 19.778], [6.877, 6.846, 18.45], [8.85, 3.274, 15.661], [3.614, 1.226, 23.312], [3.529, 1.435, 17.74], [8.798, 9.298, 20.055], [0.148, 9.196, 18.292], [1.866, 2.375, 23.739], [5.361, 7.622, 23.734], [8.852, 1.294, 19.434], [8.918, 4.039, 20.147], [7.108, 6.475, 23.301], [1.767, 3.985, 20.052], [7.106, 5.221, 21.717], [5.354, 8.188, 18.06], [8.861, 9.063, 22.208], [0.115, 1.224, 23.312], [0.308, 1.273, 17.737], [3.491, 9.328, 18.102], [8.776, 8.001, 18.445], [7.117, 2.696, 21.918], [8.856, 7.625, 23.733], [5.33, 1.335, 19.773], [1.747, 6.495, 19.822], [1.859, 9.063, 22.209], [3.609, 7.946, 21.922], [5.114, 2.918, 15.943], [5.383, 4.434, 19.955], [1.86, 5.183, 23.683], [8.864, 2.376, 23.739], [7.364, 3.919, 17.958], [0.109, 6.477, 23.306], [0.322, 3.928, 15.034], [8.642, 7.018, 14.676], [0.124, 6.584, 17.883], [1.568, 8.004, 16.375], [5.36, 2.893, 18.144], [9.386, 10.465, 12.523], [6.934, 6.054, 15.327], [7.237, 9.327, 17.976], [9.072, 0.215, 9.925], [2.248, 0.112, 15.427], [8.25, 6.572, 12.83], [6.834, 4.03, 15.145], [6.872, 10.254, 15.84], [5.316, 8.699, 16.185], [1.942, 2.919, 16.081], [3.377, 9.005, 15.563], [0.294, 10.138, 16.189], [6.123, 6.827, 13.578]]}, "structure_after_r2SCAN": {"cell_angstrom": [10.5, 10.5, 29.0], "elements": "O Si O O O Si Si Si Si O O Si O O O O Si O O O O O O Si O Si O O O O O Si O O O O Si O O Si O O Si O Si Si O O O Si Si Si Si O Si Si O Si O O O Si Si O O O O O O O O O O Hf O O O Hf Hf Hf O O O Hf O O O O Hf Hf Hf Hf O Hf Hf O O O O O Hf Hf O O O Hf Hf Hf O O O O O O O Hf O O O O O O O Hf O O Hf Hf Hf O O Hf O O O O Hf O O O O O O Hf Gd Li O O Gd O O O O O O Gd Gd O O Li Gd Gd", "tags": "100111011111110000011000110101110111101010111000010100011101000001110001222211122121211111112122112221212221222211121112211212122111221122112212111111111111111111", "positions_angstrom": [[5.195, 2.272, 12.583], [4.524, 10.298, 5.924], [1.972, 4.996, 6.47], [3.221, 10.394, 9.91], [1.558, 4.027, 10.436], [5.53, 0.756, 12.946], [3.104, 3.962, 7.04], [8.007, 9.783, 12.769], [5.822, 8.974, 11.044], [1.145, 8.762, 9.805], [9.488, 7.732, 16.16], [2.052, 9.645, 10.757], [4.244, 3.953, 10.886], [6.855, 3.42, 10.784], [4.598, 0.019, 7.562], [3.506, 0.895, 5.261], [0.924, 6.164, 6.935], [7.426, 4.479, 6.317], [9.435, 8.549, 8.634], [1.01, 3.356, 12.934], [5.116, 10.236, 11.782], [1.912, 10.171, 6.866], [0.801, 6.593, 8.504], [9.848, 1.529, 6.268], [7.153, 0.659, 13.171], [0.366, 6.808, 16.081], [3.828, 8.836, 5.7], [9.674, 4.716, 11.57], [4.62, 3.964, 6.373], [4.927, 0.271, 14.355], [3.032, 6.197, 10.834], [0.035, 7.686, 9.432], [3.237, 8.404, 8.219], [10.022, 2.291, 11.053], [0.154, 5.827, 14.864], [3.731, 6.912, 13.524], [5.554, 3.66, 11.775], [7.57, 10.186, 7.517], [7.748, 8.841, 14.042], [2.565, 8.672, 6.744], [1.104, 0.318, 11.285], [9.697, 3.078, 6.675], [8.794, 6.076, 11.438], [5.163, 7.601, 11.606], [3.556, 7.244, 11.978], [2.15, 1.126, 6.144], [9.974, 0.565, 7.581], [9.91, 5.659, 6.551], [6.497, 2.114, 6.904], [3.015, 4.694, 10.131], [7.138, 0.727, 6.334], [10.031, 0.694, 11.13], [8.919, 4.444, 7.023], [8.658, 4.427, 8.642], [4.135, 9.626, 8.847], [7.306, 4.463, 9.583], [5.519, 9.065, 9.477], [0.368, 3.62, 11.497], [6.092, 4.233, 8.519], [2.707, 8.642, 11.847], [2.488, 2.455, 7.04], [8.942, 10.105, 8.4], [6.124, 3.7, 6.976], [1.508, 7.546, 6.261], [8.492, 1.073, 5.489], [7.538, 5.862, 10.371], [7.379, 9.062, 11.441], [9.855, 7.118, 10.764], [3.309, 4.565, 8.505], [6.03, 0.002, 5.388], [0.724, 1.404, 5.411], [5.915, 4.681, 12.969], [3.723, 2.411, 21.644], [5.473, 3.528, 21.925], [0.226, 4.938, 21.443], [5.466, 4.899, 23.394], [3.479, 3.75, 17.889], [7.166, -0.049, 19.308], [7.44, 4.912, 19.29], [7.226, 0.945, 23.034], [7.224, 10.188, 21.452], [8.95, 0.39, 15.953], [1.972, 10.149, 23.406], [3.523, 1.316, 15.529], [7.22, 7.662, 21.635], [5.484, 8.976, 19.688], [2.031, 9.0, 19.833], [7.05, 1.072, 17.518], [2.093, 7.685, 18.259], [3.724, -0.11, 19.326], [0.195, 4.916, 19.287], [1.889, 2.451, 18.008], [3.711, 4.939, 21.443], [8.942, 1.989, 17.263], [8.977, 3.527, 21.928], [8.97, 4.902, 23.395], [1.984, 1.026, 19.513], [0.133, 3.49, 17.767], [8.978, 10.149, 23.404], [5.474, 10.15, 23.408], [5.471, 8.78, 21.935], [3.549, 5.01, 19.372], [3.72, 10.187, 21.451], [3.956, 6.535, 18.156], [0.226, 2.412, 21.646], [3.717, 6.19, 23.028], [1.974, 3.529, 21.931], [0.218, -0.082, 19.358], [0.225, 10.189, 21.447], [0.219, 7.663, 21.638], [5.477, 2.092, 23.454], [1.966, 7.342, 23.458], [9.126, 6.219, 19.356], [6.93, 6.605, 18.295], [8.927, 2.981, 15.47], [3.725, 0.942, 23.034], [3.626, 1.102, 17.509], [8.872, 9.004, 19.796], [0.239, 8.858, 18.067], [1.976, 2.092, 23.462], [5.471, 7.339, 23.456], [8.974, 0.978, 19.213], [9.045, 3.787, 19.89], [7.218, 6.192, 23.024], [1.885, 3.693, 19.794], [7.216, 4.938, 21.439], [5.428, 7.882, 17.764], [8.971, 8.78, 21.931], [0.225, 0.941, 23.035], [0.429, 0.964, 17.513], [3.627, 9.013, 17.835], [8.797, 7.771, 18.17], [7.227, 2.413, 21.641], [8.967, 7.342, 23.455], [5.417, 1.031, 19.56], [1.886, 6.221, 19.626], [1.969, 8.78, 21.932], [3.719, 7.663, 21.644], [5.244, 2.548, 15.709], [5.491, 4.181, 19.703], [1.97, 4.9, 23.405], [8.975, 2.092, 23.461], [7.496, 3.644, 17.747], [0.219, 6.194, 23.028], [0.422, 3.68, 14.921], [8.778, 6.586, 14.598], [0.537, 6.178, 17.577], [1.676, 7.788, 16.077], [5.461, 2.617, 17.93], [9.465, 10.386, 12.459], [7.083, 5.751, 15.332], [7.263, 9.07, 17.731], [9.055, 0.217, 9.913], [2.304, -0.142, 15.088], [8.185, 6.523, 12.826], [6.916, 3.752, 14.851], [6.875, 10.141, 15.676], [5.51, 8.238, 15.833], [2.082, 2.622, 15.887], [3.196, 8.398, 14.874], [0.372, 9.862, 15.919], [6.108, 6.912, 13.863]]}, "run_times": ["melt and quench of 2 cells with the learned potential PET-MAD, 64 runs (162 atoms): 2,185 to 7,418 s each on 4 vCPUs (AMD EPYC, Intel Xeon).", "r²SCAN relaxation in VASP, 126 runs (162 atoms): 1,263 to 5,955 s each on 16 vCPUs (AMD EPYC, Intel Xeon).", "HSE06 single point in VASP, 4 runs (162 atoms): 1,555 to 2,656 s each on 16 vCPUs (AMD EPYC)."]}